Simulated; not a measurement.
{"material": "amorphous TeO₂", "defect": "interstitial N", "method": "These results are calculated by density functional theory, in the hybrid HSE06 unless a key names another functional. The film is modelled by 6 periodic cells, with no surface, which were chosen from 8 for a low energy and a wide gap. First the learned potential PET-MAD-S 1.6 quenched them from the melt at about 50 K/ps, with springs to keep hot anions from pairing. r²SCAN then aged each by keeping whichever of over 100 local disturbances lowered it, and r²SCAN+rVV10 relaxed it to zero stress. Plain r²SCAN then relaxed its atoms once more. Each site is a random hollow of a cell. The film only relaxes about the defect, and isn't melted or annealed with it, so an impurity that was there during growth may be bonded otherwise. The search can move the defect by a bond or more, and to another place at each charge. Our plane-wave PAW DFT code relaxed each charge at fixed volume and spin, first in r²SCAN (500 eV) from distorted starts and from the neighbouring charges' structures, and then in HSE06 (450 eV) from the best of those, at Γ. Spin–orbit coupling and zero-point motion are left out. Charged cells have Kumagai and Oba's correction, and vertical levels that of Gake et al., both in our own code, with the film's dielectric constants from perturbation theory in r²SCAN, at Γ in one to three of its cells.", "known_error": "In our tests, mostly on vacancies, H and main-group guests in oxides and nitrides, a site's thermodynamic level in HSE06 moved by 0.05 eV in VASP at the same structures (root mean square), by 0.2 in a cell four times as large, and by 0.2 with 60% more starts, which moved a mean of six sites by 0.1. Most hardly moved, and a few by 1 eV or more. Those starts moved HSE06's vertical levels by 0.4 eV, and formation energies in both HSE06 and r²SCAN by 0.2, apart from two sites in Si₃N₄. Where we compared them, HSE06's gaps of such cells lay from about 1.5 eV under measured ones (SiO₂ and AlN) to about 1 over (Nb₂O₅), so whether a level near an edge is in a real film's gap isn't settled.", "check_against_measurements": "In HSE06, eleven vertical levels in amorphous oxides were 0.9 eV from measured absorption, photoemission and detrapping energies (root mean square), which misses our bar of 0.6, though an absorption also has the attraction that these leave out. The error in a change was 1.2 eV, against 2.1 for predicting none. HSE06's thermodynamic levels in two silicate glasses failed against redox potentials in melts: under 80% of pairs were in order, and changes were worse than predicting none. A melt compensates each charge and these cells don't, and the errors follow the defect's charge, by about 1 eV for each unit.", "definitions": "A level is the Fermi level at which two relaxed charges are equal in energy, whatever barrier lies between them. A vertical level keeps the atoms of its first charge, and has no attraction between electron and hole. Each method's edges are its own highest filled and lowest empty levels of the same cell with nothing added. They can be tail states, and they and the film's own traps can lie on the miscoordinated atoms that a fast quench leaves. U is the level at which a charge gains an electron less that at which it loses one. It is given only at sites where every carrier is on or beside the defect, so its mean needn't be the difference of the mean levels. A carrier counts as spread if under about half of it lies in a sphere of 15 atoms' volume. So small a cell can't hold a shallow, hydrogen-like state. A state with no unpaired electron is spin-restricted. Each method has its own state of each charge, which is the lowest that it found, except that one with a spread carrier has to be 0.7 eV lower to count, and one with a carrier trapped elsewhere 0.5 eV. Charges that weren't tried can be lower, as the film itself can trap further carriers. A bond is any contact within 0.45 Å of the covalent radii's sum that no third atom bridges at over 80°. Formation energies have the Fermi level at the method's own valence edge, and exchange atoms with N₂ molecules. They leave out what the glass itself gained, where undoing the defect shows a gain. An atom's spin or share is that in its Voronoi cell.", "charges_tried": ["+1", "0", "−1", "−2", "−3"], "site": "4 of 6", "place_angstrom": [12.48, 5.46, 10.81], "the_host_cells_atoms_by_number_of_bonds_in_r2scan": {"O": {"1": 3, "2": 59, "3": 6}, "Te": {"3": 8, "4": 15, "5": 11}}, "structure_before_relaxing_made_from_the_r2scan_host": {"lattice_angstrom": [[12.537, -0.058, 0.458], [-0.056, 11.544, 0.26], [0.458, 0.265, 11.559]], "positions_angstrom": {"O1": [10.78, 6.25, 7.0], "O2": [3.38, 7.62, 10.24], "O3": [12.35, 3.47, 6.59], "O4": [8.45, 5.75, 5.36], "O5": [10.99, 3.39, 11.59], "O6": [0.16, 9.71, 6.45], "O7": [2.92, 10.2, 11.82], "O8": [7.01, 1.0, 10.24], "O9": [11.35, 1.76, 4.79], "O10": [3.28, 4.28, 3.96], "O11": [6.28, 2.68, 6.14], "O12": [9.64, 2.76, 2.69], "O13": [7.9, 2.53, 0.79], "O14": [8.27, 0.73, 6.98], "O15": [9.73, 3.59, 6.33], "O16": [2.31, -0.44, 7.22], "O17": [4.28, 2.74, 9.45], "O18": [11.48, 2.67, 8.94], "O19": [4.43, 6.4, 12.42], "O20": [1.34, 10.95, 2.54], "O21": [1.52, 6.46, 3.62], "O22": [1.85, 5.16, 6.07], "O23": [5.46, 1.57, 0.75], "O24": [4.84, 11.61, 3.21], "O25": [7.72, 4.66, 2.72], "O26": [6.37, 2.29, 3.36], "O27": [4.58, 11.33, 9.63], "O28": [5.67, 8.5, 7.51], "O29": [2.14, 4.3, 10.76], "O30": [10.29, 7.3, 3.62], "O31": [10.35, 7.36, 0.86], "O32": [10.05, 8.6, 7.93], "O33": [11.82, 0.86, 2.49], "O34": [3.6, 8.21, 2.86], "O35": [6.98, 10.05, 10.44], "O36": [2.9, 8.18, 7.57], "O37": [4.67, 8.63, 0.32], "O38": [9.63, 0.25, 1.19], "O39": [6.56, 9.25, 3.88], "O40": [3.01, 2.3, 0.75], "O41": [5.58, 5.67, 7.06], "O42": [5.93, 11.35, 5.8], "O43": [8.91, 8.07, 10.22], "O44": [6.93, 10.94, 1.59], "O45": [7.34, 8.33, 0.96], "O46": [5.19, 3.94, 1.49], "O47": [10.16, 10.73, 6.66], "O48": [1.02, 9.2, 9.26], "O49": [8.82, 2.9, 9.76], "O50": [11.47, 10.47, 4.43], "O51": [7.74, 7.01, 8.02], "O52": [1.34, 2.24, 2.89], "O53": [12.22, 9.39, 1.2], "O54": [3.96, 9.32, 5.34], "O55": [3.1, 5.12, 8.42], "O56": [9.08, 9.53, 2.62], "O57": [1.91, 1.06, 9.57], "O58": [4.04, 6.66, 5.15], "O59": [2.25, 2.69, 7.28], "O60": [9.95, 11.22, 9.35], "O61": [6.67, 5.86, 0.29], "O62": [8.89, 8.91, 5.25], "O63": [5.78, 4.79, 4.5], "O64": [1.53, 4.6, 1.81], "O65": [11.48, 7.15, 9.66], "O66": [12.71, 0.88, 6.87], "O67": [0.73, 7.44, 10.99], "O68": [10.93, 4.95, 2.21], "Te69": [3.86, 4.52, 10.01], "Te70": [11.04, 2.03, 6.73], "Te71": [0.45, 0.61, 3.63], "Te72": [7.11, 2.78, 10.92], "Te73": [6.55, 11.16, 3.78], "Te74": [8.9, 10.4, 8.1], "Te75": [4.1, 9.6, 7.18], "Te76": [10.44, 2.04, 10.33], "Te77": [5.58, 5.74, 1.83], "Te78": [5.58, 11.17, 11.2], "Te79": [6.41, 1.03, 6.96], "Te80": [9.97, 0.86, 2.95], "Te81": [11.49, 6.75, 2.25], "Te82": [1.1, 4.16, 7.5], "Te83": [0.91, 10.87, 0.69], "Te84": [8.3, 8.12, 3.68], "Te85": [2.99, 7.88, 0.73], "Te86": [4.61, 2.18, 2.3], "Te87": [9.21, 4.03, 1.27], "Te88": [3.28, 1.3, 8.41], "Te89": [4.22, 4.83, 5.76], "Te90": [11.85, 8.58, 10.97], "Te91": [7.32, 3.64, 4.33], "Te92": [8.41, 10.08, 0.89], "Te93": [2.71, 7.94, 4.46], "Te94": [1.26, 2.94, 0.89], "Te95": [0.41, 11.0, 7.84], "Te96": [10.24, 5.22, 5.53], "Te97": [9.75, 6.88, 8.78], "Te98": [1.85, 7.46, 9.15], "Te99": [1.41, 4.57, 3.79], "Te100": [6.65, 7.13, 6.54], "Te101": [11.05, 9.24, 5.81], "Te102": [7.05, 8.03, 10.84], "N103": [12.48, 5.46, 10.81]}}, "gap_in_hse06_ev": 3.91, "gap_in_r2scan_ev": 3.1, "levels": [{"charges": "+1/0", "above_valence_edge_in_hse06_ev": 1.44, "below_conduction_edge_in_hse06_ev": 2.47, "above_valence_edge_in_r2scan_ev": 0.99}, {"charges": "0/−1", "above_valence_edge_in_hse06_ev": 2.14, "below_conduction_edge_in_hse06_ev": 1.77, "above_valence_edge_in_r2scan_ev": 1.66}, {"charges": "−1/−2", "above_valence_edge_in_hse06_ev": 2.73, "below_conduction_edge_in_hse06_ev": 1.17, "above_valence_edge_in_r2scan_ev": 2.08, "notes_on_hse06": ["Here neither charge is the lowest anywhere in the gap."]}, {"charges": "−2/−3", "above_valence_edge_in_hse06_ev": 1.06, "below_conduction_edge_in_hse06_ev": 2.84, "above_valence_edge_in_r2scan_ev": 0.7}, {"charges": "−1/−3", "above_valence_edge_in_hse06_ev": 1.9, "below_conduction_edge_in_hse06_ev": 2.01, "above_valence_edge_in_r2scan_ev": 1.39}, {"charges": "0/−3", "above_valence_edge_in_hse06_ev": 1.98, "below_conduction_edge_in_hse06_ev": 1.93, "above_valence_edge_in_r2scan_ev": 1.48}], "vertical_levels": [{"from_charge": "+1", "to_charge": "0", "above_valence_edge_in_hse06_ev": 2.84, "below_conduction_edge_in_hse06_ev": 1.07}, {"from_charge": "0", "to_charge": "+1", "above_valence_edge_in_hse06_ev": 0.2, "below_conduction_edge_in_hse06_ev": 3.71}, {"from_charge": "0", "to_charge": "−1", "above_valence_edge_in_hse06_ev": 3.69, "below_conduction_edge_in_hse06_ev": 0.22}, {"from_charge": "−1", "to_charge": "0", "above_valence_edge_in_hse06_ev": 0.55, "below_conduction_edge_in_hse06_ev": 3.36}, {"from_charge": "−2", "to_charge": "−3", "above_valence_edge_in_hse06_ev": 2.95, "below_conduction_edge_in_hse06_ev": 0.96}], "u_by_charge_in_hse06_ev": {"0": 0.7, "−1": 0.59, "−2": -1.67}, "states_in_hse06": [{"charge": "+1", "unpaired_electrons": 0, "carriers": "on or beside the defect", "lowest_of_the_charges_tried_at_fermi_levels": "below 1.44 eV", "formation_energy_in_hse06_ev": 1.5, "formation_energy_in_r2scan_ev": 1.82, "correction_included_in_hse06_ev": 0.14, "bonds_of_the_added_N": "O at 1.17, Te at 2.18, Te at 2.41 Å", "new_bonds_between_anions": ["O67–N103 at 1.17 Å"], "other_minima": [{"uncorrected_energy_over_this_in_hse06_ev": 0.23, "unpaired_electrons": 0}], "unpaired_electrons_tried_in_either_method": [0, 2], "starts": {"HSE06": 2, "r²SCAN": 25}, "largest_force_ev_per_angstrom": 0.026, "relaxed_positions_of_atoms_that_moved_over_0.15_angstrom": {"O2": [3.31, 7.42, 10.11], "O7": [3.07, 10.24, 11.93], "O28": [5.74, 8.65, 7.35], "O29": [2.27, 4.17, 10.8], "O30": [10.12, 7.39, 3.72], "O36": [3.02, 8.31, 7.44], "O40": [2.97, 2.02, 0.8], "O48": [1.05, 9.0, 9.38], "O53": [12.51, 9.1, 1.1], "O54": [3.95, 9.35, 5.18], "O64": [1.67, 4.46, 1.82], "O67": [0.5, 6.14, 11.58], "O68": [10.72, 5.02, 2.42], "Te75": [4.19, 9.73, 6.98], "Te81": [11.34, 6.78, 2.44], "Te84": [8.18, 8.21, 3.76], "Te98": [1.99, 7.41, 8.82], "N103": [13.16, 6.89, 11.2]}}, {"charge": "0", "unpaired_electrons": 1, "carriers": "on or beside the defect", "lowest_of_the_charges_tried_at_fermi_levels": "above 1.44 eV and below 1.98 eV", "formation_energy_in_hse06_ev": 2.93, "formation_energy_in_r2scan_ev": 2.81, "bonds_of_the_added_N": "O at 1.26, Te at 2.07, Te at 2.24 Å", "new_bonds_between_anions": ["O67–N103 at 1.26 Å"], "atoms_with_most_spin": [{"atom": "N103", "spin": 0.55}, {"atom": "O67", "spin": 0.37, "from_the_added_atom_angstrom": 1.3, "bonds": "N at 1.26, Te at 2.29 Å"}], "unpaired_electrons_tried_in_either_method": [1, 3], "starts": {"HSE06": 1, "r²SCAN": 29}, "largest_force_ev_per_angstrom": 0.034, "relaxed_positions_of_atoms_that_moved_over_0.15_angstrom": {"O2": [3.45, 7.67, 10.1], "O19": [4.52, 6.45, 12.28], "O28": [5.7, 8.63, 7.37], "O29": [2.27, 4.14, 10.82], "O30": [10.1, 7.32, 3.63], "O36": [2.96, 8.3, 7.46], "O40": [2.97, 1.99, 0.81], "O53": [12.38, 9.31, 1.11], "O54": [3.94, 9.34, 5.19], "O64": [1.73, 4.44, 1.86], "O67": [0.58, 6.32, 11.67], "O68": [10.8, 4.97, 2.36], "Te75": [4.14, 9.7, 7.0], "Te98": [1.97, 7.47, 8.97], "N103": [13.33, 7.21, 11.33]}}, {"charge": "−1", "unpaired_electrons": 0, "carriers": "on or beside the defect", "formation_energy_in_hse06_ev": 5.08, "formation_energy_in_r2scan_ev": 4.46, "correction_included_in_hse06_ev": -0.01, "bonds_of_the_added_N": "O at 1.40, Te at 2.03, Te at 2.15 Å", "new_bonds_between_anions": ["O67–N103 at 1.40 Å"], "unpaired_electrons_tried_in_either_method": [0, 2], "starts": {"HSE06": 1, "r²SCAN": 33}, "largest_force_ev_per_angstrom": 0.01, "relaxed_positions_of_atoms_that_moved_over_0.15_angstrom": {"O19": [4.5, 6.45, 12.27], "O29": [2.29, 4.24, 10.83], "O31": [10.36, 7.57, 0.93], "O40": [2.99, 2.1, 0.81], "O53": [12.15, 9.77, 0.9], "O64": [1.69, 4.5, 1.89], "O67": [0.3, 6.33, 11.54], "O68": [10.78, 4.96, 2.32], "Te83": [1.01, 11.03, 0.66], "N103": [13.33, 7.49, 11.52]}}, {"charge": "−2", "unpaired_electrons": 1, "carriers": "on or beside the defect", "formation_energy_in_hse06_ev": 7.81, "formation_energy_in_r2scan_ev": 6.54, "correction_included_in_hse06_ev": -0.02, "bonds_of_the_added_N": "Te at 1.99, Te at 2.12 Å", "atoms_with_most_spin": [{"atom": "N103", "spin": 0.82}, {"atom": "O68", "spin": 0.19, "from_the_added_atom_angstrom": 2.3, "bonds": "Te at 1.91, Te at 2.21 Å"}], "unpaired_electrons_tried_in_either_method": [1], "starts": {"HSE06": 2, "r²SCAN": 38}, "largest_force_ev_per_angstrom": 0.037, "relaxed_positions_of_atoms_that_moved_over_0.15_angstrom": {"O1": [10.87, 6.01, 7.37], "O4": [8.65, 6.09, 5.53], "O5": [11.01, 3.4, 11.14], "O8": [6.81, 1.05, 10.05], "O9": [11.42, 1.72, 4.65], "O10": [3.32, 4.18, 4.12], "O11": [6.55, 2.66, 6.09], "O12": [9.81, 2.65, 2.41], "O13": [8.1, 2.29, 0.31], "O14": [8.26, 0.56, 7.1], "O15": [9.78, 3.66, 6.05], "O16": [2.22, -0.27, 7.32], "O17": [4.28, 2.86, 9.33], "O18": [11.23, 2.5, 8.67], "O19": [4.59, 6.49, 12.19], "O21": [1.65, 6.38, 3.61], "O25": [7.35, 4.76, 2.63], "O27": [4.57, 11.11, 9.51], "O29": [2.31, 4.34, 10.84], "O30": [10.44, 7.66, 3.72], "O31": [10.43, 7.27, 1.02], "O32": [10.03, 8.45, 8.02], "O33": [11.9, 0.74, 2.42], "O36": [2.86, 8.35, 7.59], "O38": [9.77, 0.14, 1.02], "O40": [3.03, 2.08, 0.76], "O41": [5.51, 5.75, 7.19], "O46": [5.01, 3.97, 1.45], "O47": [10.26, 10.65, 6.87], "O49": [8.58, 2.96, 9.38], "O51": [7.65, 7.04, 8.18], "O55": [2.93, 5.14, 8.4], "O57": [1.94, 1.21, 9.65], "O60": [9.85, 11.02, 9.48], "O62": [9.0, 9.13, 5.29], "O63": [5.77, 4.84, 4.68], "O64": [1.88, 4.47, 1.86], "O65": [11.43, 7.09, 9.86], "O68": [10.12, 5.23, 2.98], "Te69": [3.9, 4.61, 9.89], "Te74": [8.89, 10.23, 8.17], "Te76": [10.09, 2.05, 10.12], "Te80": [10.04, 0.78, 2.74], "Te81": [11.45, 6.48, 2.42], "Te84": [8.51, 8.15, 3.76], "Te87": [9.78, 4.09, 1.12], "Te90": [11.85, 8.56, 11.18], "Te96": [10.37, 5.39, 5.65], "Te97": [9.77, 6.81, 8.95], "Te98": [1.78, 7.59, 9.13], "N103": [12.13, 4.91, 12.93]}}, {"charge": "−3", "unpaired_electrons": 0, "lowest_of_the_charges_tried_at_fermi_levels": "above 1.98 eV", "formation_energy_in_hse06_ev": 8.87, "formation_energy_in_r2scan_ev": 7.25, "correction_included_in_hse06_ev": 0.08, "bonds_of_the_added_N": "Te at 1.99, Te at 2.04, Te at 2.08 Å", "other_minima": [{"uncorrected_energy_over_this_in_hse06_ev": 0.36, "unpaired_electrons": 0}], "unpaired_electrons_tried_in_either_method": [0], "starts": {"HSE06": 2, "r²SCAN": 19}, "largest_force_ev_per_angstrom": 0.026, "relaxed_positions_of_atoms_that_moved_over_0.15_angstrom": {"O1": [10.66, 6.07, 7.22], "O2": [3.38, 7.87, 10.24], "O5": [11.12, 3.17, 11.31], "O6": [0.18, 9.67, 6.24], "O7": [3.04, 10.41, 11.7], "O8": [6.96, 1.07, 10.12], "O9": [11.5, 1.79, 4.68], "O10": [3.29, 4.14, 4.08], "O11": [6.56, 2.72, 6.09], "O12": [9.87, 2.74, 2.5], "O13": [8.0, 2.35, 0.54], "O15": [9.77, 3.54, 6.1], "O16": [2.32, -0.59, 7.04], "O17": [4.35, 2.58, 9.32], "O18": [11.41, 2.23, 8.84], "O19": [4.38, 6.52, 12.31], "O20": [1.51, 11.11, 2.42], "O21": [1.58, 6.29, 3.75], "O22": [1.89, 5.07, 6.23], "O23": [5.33, 1.71, 0.62], "O24": [4.88, 11.75, 3.17], "O25": [7.24, 4.81, 2.59], "O26": [6.14, 2.43, 3.38], "O27": [4.67, 11.28, 9.52], "O29": [1.87, 5.0, 10.74], "O30": [10.27, 7.65, 3.76], "O31": [10.49, 7.5, 1.03], "O32": [10.0, 8.48, 8.05], "O33": [11.96, 0.89, 2.44], "O38": [9.76, 0.17, 1.19], "O40": [2.54, 2.72, -0.02], "O41": [5.39, 5.71, 7.26], "O43": [8.85, 8.03, 10.35], "O46": [4.9, 4.04, 1.5], "O47": [10.25, 10.64, 6.79], "O48": [0.91, 9.13, 9.14], "O49": [8.78, 2.94, 9.54], "O50": [11.28, 10.47, 4.35], "O51": [7.68, 6.87, 8.14], "O52": [1.55, 2.24, 3.13], "O53": [12.35, 9.74, 0.94], "O55": [2.96, 4.67, 8.53], "O57": [1.97, 0.93, 9.37], "O58": [3.94, 6.59, 5.27], "O59": [2.29, 2.52, 7.15], "O60": [9.85, 11.06, 9.42], "O61": [6.57, 5.96, 0.34], "O62": [8.82, 9.05, 5.35], "O63": [5.76, 4.91, 4.71], "O65": [11.44, 7.13, 9.86], "O66": [12.75, 0.82, 6.72], "O67": [0.83, 7.62, 11.06], "O68": [9.83, 5.4, 2.77], "Te69": [3.71, 4.21, 10.24], "Te71": [0.61, 0.68, 3.56], "Te74": [8.9, 10.25, 8.11], "Te76": [10.23, 1.86, 10.22], "Te80": [10.13, 0.85, 2.89], "Te81": [11.34, 6.49, 2.39], "Te82": [1.21, 3.99, 7.6], "Te83": [1.1, 11.16, 0.55], "Te87": [9.78, 4.08, 1.11], "Te88": [3.4, 1.22, 8.3], "Te89": [4.14, 4.8, 5.9], "Te90": [11.91, 8.68, 11.08], "Te91": [7.24, 3.84, 4.2], "Te94": [0.68, 3.6, 0.51], "Te95": [0.43, 10.92, 7.64], "Te97": [9.74, 6.84, 8.98], "Te99": [1.45, 4.36, 3.79], "Te100": [6.57, 7.07, 6.71], "Te101": [10.97, 9.23, 5.68], "N103": [12.09, 5.07, 12.77]}}]}